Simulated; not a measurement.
{"molecule": "[ZnCl2]2", "what": "The cross section and rate for the ionisation of zinc dichloride dimer by electrons, with its polarisability, in the gas", "formula": "Cl4Zn2", "about": "Each species is calculated as one molecule in vacuum, in its lowest form found. Molecules are chosen to fill series, and some have never been made.", "series": ["The ions of the dimer of ZnX2, in the gas"], "method": {"structure": "The lowest form found of the neutral, a singlet, from starts that the learned potential OrbMol-v2 proposed. It was relaxed in ωB97X-D3(BJ), in PySCF.", "cross_section": "The binary-encounter-Bethe (BEB) model of Kim and Rudd (Phys. Rev. A 50, 3954), a formula with no fitted constant, on the binding and kinetic energies of Hartree–Fock orbitals from PySCF 2.15.1. Those are in def2-TZVP. The level with the largest share (94%) of the orbital that ωB97X-D3(BJ)'s ion lacks is moved to ωB97M-V's vertical ionisation energy, as is any that lies above that, and the others keep Hartree–Fock's energies, which are often too deep. The rates depend strongly on those levels, so they're rougher than the peak. It's the total over all the ions that a collision gives, but leaves out excitation followed by autoionisation. Orbitals of like energies are listed together. Atoms beyond Ne have that basis uncontracted, and SBKJC core potentials, after Huo and Kim (Chem. Phys. Lett. 319, 576). Ionisation from those cores is left out.", "on_G₀W₀'s_levels": "The same sum, on ωB97X-D3(BJ)'s orbitals in that basis, with their binding energies from PySCF's G₀W₀ (density-fitted, by analytic continuation), and with no level moved. Each estimates a band of the photoelectron spectrum, without spin–orbit coupling, though beyond about 20 eV a real band often breaks up into satellites. Levels that DFT puts deeper than 40 eV only keep DFT's energies, and are marked so. A level's make-up is Löwdin's, in the free atoms' orbitals.", "dipole_and_polarisability": "ωB97M-V without its VV10 term, in PySCF, with all electrons in x2c-TZVPPall and diffuse functions. The polarisability is the electronic part alone, from the dipole in small static fields."}, "checks_against_measurements": ["On 13 measured peak cross sections of main-group molecules (etchants, CO2 and halides of Si, Ga, Ge and Sn), BEB on Hartree–Fock's levels is off by a mean of 1.54 Å² (20.6%), and it misses the limits that were set beforehand (20% in values, 50% in their differences, and 85% of those with the right sign). Its mean signed error is -9.8%, and its largest is 3.71 Å². Its differences between related molecules are 38% off, and 10 of the 11 that are clearly not zero have the right sign. On those 13, BEB on G₀W₀'s levels is off by 22.7%, and misses the limits too. On 7 more (alcohols, oxides of nitrogen and C2H2), which are too few to judge, the two are off by 12.5% and 20.6%, or 16.1% and 19.5% with a rough value for SiMe4.", "The rates, and the cross sections away from the peak, aren't checked.", "On 240 measured photoelectron bands up to 20 eV, of 50 small closed-shell molecules with no metal (matched in order), G₀W₀ is off by a mean of 0.24 eV (1.6%) and at most 1.0 eV, which passes the limit of 3% that was set beforehand. On 58 measured first bands of closed shells, many with heavy atoms, G₀W₀ is off by a mean of 0.15 eV (1.3%) and at most 0.5 eV, which passes the limit of 3% that was set beforehand. Radicals' aren't checked.", "On 16 measured polarisabilities (of hydrides, halides, three metallocenes and OsO4), ωB97M-V is off by a mean of 0.31 Å³ (3.6%), which passes the limit of 6% that was set beforehand, as do its trends. It had no case like this one, so this counts as unchecked."], "vertical_ionisation_energy_eV": {"ωB97M-V": 11.37, "PBE0-D3(BJ)": 10.65, "r²SCAN-D4": 10.29, "B2GP-PLYP-D3(BJ)": 11.35}, "Hartree–Fock_orbitals_[binding_eV,kinetic_eV,electrons]": [[12.2, 28.4, 4, "moved to the ionisation energy"], [12.3, 25.4, 4], [13.1, 34.2, 2], [13.6, 33.6, 2], [13.7, 27.1, 4], [14.3, 24.1, 2], [14.7, 29.4, 2], [15.8, 26.2, 2], [16.3, 28.2, 2], [23.7, 294.2, 18], [24.0, 292.8, 2], [28.9, 23.3, 4], [30.6, 21.7, 2], [31.0, 16.2, 2], [108.3, 151.0, 12], [160.5, 79.1, 4]], "BEB_cross_section_Å²": {"12 eV": 0.128, "15 eV": 1.7, "20 eV": 5.53, "30 eV": 10.7, "50 eV": 15.2, "70 eV": 16.3, "100 eV": 16.1, "200 eV": 13.2, "500 eV": 8.21, "1000 eV": 5.17}, "its_peak": {"eV": 78, "Å²": 16.4}, "BEB_rate_coefficient_for_Maxwellian_electrons_m³_per_s": {"kT = 2 eV": {"value": 2.3e-16, "with_the_methods'_highest_and_lowest_ionisation_energies": [2.3e-16, 3.3e-16]}, "kT = 3 eV": {"value": 2.4e-15, "with_the_methods'_highest_and_lowest_ionisation_energies": [2.4e-15, 3e-15]}, "kT = 5 eV": {"value": 1.8e-14, "with_the_methods'_highest_and_lowest_ionisation_energies": [1.8e-14, 2.1e-14]}, "kT = 10 eV": {"value": 1.1e-13, "with_the_methods'_highest_and_lowest_ionisation_energies": [1.1e-13, 1.1e-13]}}, "on_G₀W₀'s_levels": {"G₀W₀_levels_[binding_eV,kinetic_eV,electrons,make-up]": [[11.5, 35.2, 4, "98% Cl 3p"], [11.7, 28.9, 4, "98% Cl 3p"], [12.4, 45.4, 2, "91% Cl 3p"], [12.8, 41.3, 2, "95% Cl 3p"], [13.0, 31.3, 4, "92% Cl 3p"], [13.4, 27.4, 2, "97% Cl 3p"], [13.8, 37.7, 2, "94% Cl 3p"], [15.0, 37.5, 2, "71% Cl 3p, 21% Zn 4s"], [15.2, 45.6, 2, "76% Cl 3p"], [18.8, 288.6, 20, "95% Zn 3d"], [24.7, 18.7, 4, "92% Cl 3s"], [25.9, 18.2, 2, "97% Cl 3s"], [26.3, 15.2, 2, "86% Cl 3s"], [92.3, 150.3, 12, "100% Zn 3p", "DFT's"], [139.6, 78.7, 4, "100% Zn 3s", "DFT's"]], "BEB_cross_section_Å²": {"12 eV": 0.136, "15 eV": 2.05, "20 eV": 5.96, "30 eV": 11.6, "50 eV": 16.5, "70 eV": 17.7, "100 eV": 17.6, "200 eV": 14.6, "500 eV": 9.23, "1000 eV": 5.85}, "its_peak": {"eV": 80, "Å²": 17.8}, "BEB_rate_coefficient_for_Maxwellian_electrons_m³_per_s": {"kT = 2 eV": 2.6e-16, "kT = 3 eV": 2.7e-15, "kT = 5 eV": 2e-14, "kT = 10 eV": 1.1e-13}, "agreement": "Its first level, at 11.51 eV, is 1% above ωB97M-V's vertical ionisation energy without its spin–orbit shift. Its peak is 9% above that on Hartree–Fock's levels, and its rate at kT = 3 eV is 13% above theirs."}, "in_ωB97M-V": {"dipole_moment_D": 0.08, "mean_polarisability_Å³": 15.0}, "atoms_in_ωB97X-D3(BJ)_Å": "Zn 0.000 0.000 0.000; Cl 1.007 -2.002 0.453; Cl -1.848 0.831 0.586; Zn 2.693 -1.239 -0.889; Cl 1.699 0.774 -1.320; Cl 4.514 -2.094 -1.524", "run_times": ["ωB97X-D3(BJ) relaxations of a neutral species, with its vibrations, and its single points in four functionals and with spin–orbit coupling, and its ions at that structure, its Hartree–Fock orbitals and its dipole in small fields, in PySCF (6 atoms): 616 s on 8 vCPUs (AMD EPYC).", "ωB97X-D3(BJ) single points of a neutral and its cation, with the neutral's Hartree–Fock orbitals and G0W0 levels, in PySCF (6 atoms): 123 s on 4 vCPUs (AMD EPYC)."]}